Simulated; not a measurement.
{"series": "Capture at the (+2/+1) level of defects on a site of O in rutile SnO₂", "what_changes": "the atom that is put in", "about": "These values are gathered from the members' own records, and the series may have further members that aren't given here. A pair of members is compared in the methods that have both. The methods disagree on it if two put it in opposite orders, each by more than any stated margin, and it's otherwise too close to tell if one is within that margin. Signs are counted likewise. A percentage is null where the mean size is within the margin. Agreement between methods doesn't show that they're right.", "quantities": [{"quantity": "the level above the valence band, in eV", "methods_and_checks": ["DFT, in supercells of 120 to 224 sites, with the screened hybrid HSE06, r²SCAN with 1/ε∞ of exact exchange (DD-r²SCAN), the middle-range hybrid HISS and plain r²SCAN. Each has its own band edges and its own curves, along the line between the two charges' minima. A small v is a vacancy. HSE06's levels passed their lab check, missing 55 measured ones, mostly in Si, Ge and GaN, by 0.13 eV on average (10% of the gap), while HISS's and r²SCAN's failed it. HSE06's differences within a host missed by 0.14 eV, nearly their own mean size, its only three in oxides were about 0.4 eV too shallow, and no gate oxide or silicon nitride was checked."], "members": [{"member": "v_O", "HSE06": 2.42, "DD-r²SCAN": 3.0, "HISS": 3.23, "r²SCAN": 1.41}, {"member": "S_O", "note": "+2 is never the stable charge. +1 is never the stable charge. Its own record has further notes.", "HSE06": 1.19, "DD-r²SCAN": 1.53, "HISS": 1.77, "r²SCAN": 0.03}], "agreement": {"margin": 0.03, "all methods": {"on_each_member's_sign": {"agree": 1, "disagree": 0, "too_close_to_tell": 1}, "on_each_pair's_order": {"agree": 1, "disagree": 0}}, "DD-r²SCAN against HSE06": {"on_each_member's_sign": {"agree": 2, "disagree": 0}, "on_each_pair's_order": {"agree": 1, "disagree": 0}, "mean_difference": 0.46, "mean_absolute_difference_as_percent_of_the_mean_size": 25.5, "mean_absolute_difference_in_changes_between_members_as_percent_of_their_mean_size": 19.5}, "HISS against HSE06": {"on_each_member's_sign": {"agree": 2, "disagree": 0}, "on_each_pair's_order": {"agree": 1, "disagree": 0}, "mean_difference": 0.695, "mean_absolute_difference_as_percent_of_the_mean_size": 38.5, "mean_absolute_difference_in_changes_between_members_as_percent_of_their_mean_size": 18.7}, "r²SCAN against HSE06": {"on_each_member's_sign": {"agree": 1, "disagree": 0, "too_close_to_tell": 1}, "on_each_pair's_order": {"agree": 1, "disagree": 0}, "mean_difference": -1.08, "mean_absolute_difference_as_percent_of_the_mean_size": 60.1, "mean_absolute_difference_in_changes_between_members_as_percent_of_their_mean_size": 12.2}}}, {"quantity": "the mean of the two charges' relaxation energies, in eV", "methods_and_checks": ["DFT, in supercells of 120 to 224 sites, with the screened hybrid HSE06, r²SCAN with 1/ε∞ of exact exchange (DD-r²SCAN), the middle-range hybrid HISS and plain r²SCAN. Each has its own band edges and its own curves, along the line between the two charges' minima. A small v is a vacancy. These missed their lab check: 20 in HSE06, mostly in GaN, were too large by 0.17 eV on average (53% of their mean), as an offset and not a factor, though changes within a host were good to 28%."], "members": [{"member": "v_O", "note": "HSE06's, DD-r²SCAN's, HISS's and r²SCAN's rest on an extended curve.", "HSE06": 0.82, "HISS": 1.03, "r²SCAN": 0.76}, {"member": "S_O", "note": "+2 is never the stable charge. +1 is never the stable charge. Its own record has further notes. HSE06's, DD-r²SCAN's, HISS's and r²SCAN's rest on an extended curve. In r²SCAN the relaxation energy of S_O(+2) is from a calculated point that the curves leave out, where the carrier has partly spread.", "HSE06": 2.44, "DD-r²SCAN": 2.71, "HISS": 3.02}]}, {"quantity": "the classical barrier to capturing an electron, in eV, where the level is in the gap and the curves give one under 2.5", "methods_and_checks": ["DFT, in supercells of 120 to 224 sites, with the screened hybrid HSE06, r²SCAN with 1/ε∞ of exact exchange (DD-r²SCAN), the middle-range hybrid HISS and plain r²SCAN. Each has its own band edges and its own curves, along the line between the two charges' minima. A small v is a vacancy. These missed their lab check: half of 16 in HSE06 were 0.12 to 2.3 eV where the measured activation energy is under 0.09, so a high one doesn't show that the real capture is slow."], "members": [{"member": "v_O", "note": "HSE06's, DD-r²SCAN's, HISS's and r²SCAN's rest on an extended curve.", "HSE06": 0.03, "DD-r²SCAN": 0.0, "HISS": 0.0, "r²SCAN": 0.04}, {"member": "S_O", "note": "+2 is never the stable charge. +1 is never the stable charge. Its own record has further notes. DD-r²SCAN's, HISS's and r²SCAN's rest on an extended curve.", "DD-r²SCAN": 0.09}]}, {"quantity": "the classical barrier to capturing a hole, in eV, where the level is in the gap and the curves give one under 2.5", "methods_and_checks": ["DFT, in supercells of 120 to 224 sites, with the screened hybrid HSE06, r²SCAN with 1/ε∞ of exact exchange (DD-r²SCAN), the middle-range hybrid HISS and plain r²SCAN. Each has its own band edges and its own curves, along the line between the two charges' minima. A small v is a vacancy. These missed their lab check: half of 16 in HSE06 were 0.12 to 2.3 eV where the measured activation energy is under 0.09, so a high one doesn't show that the real capture is slow."], "members": [{"member": "v_O", "r²SCAN": 0.09}, {"member": "S_O", "note": "+2 is never the stable charge. +1 is never the stable charge. Its own record has further notes. r²SCAN's rests on an extended curve."}]}]}